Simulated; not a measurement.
{"formula": "CaFeF5", "space_group": "P2_1/c", "property": "phonon spectrum", "method": {"name": "harmonic phonons by finite displacements in r²SCAN+U", "program": "The DFT code for the forces and phonopy 4.13 for the interpolation, with our own scripts for the force constants and sums", "known_error": "In our tests of r²SCAN on magnetic insulators, mostly with a U, the highest optical frequency at Γ, without any longitudinal shift, was typically 1% from the measured one and at worst 35% (17 crystals), and the entropy, which lacks the spins' part, up to 22% too low (4)."}, "notes": ["The force constants are from frozen waves at 8 distinct wavevectors, on a superlattice that is at least 10 Å across.", "The LO–TO splitting is from Born charges and ε∞ found by perturbation theory with PBEsol+U, on the crystal as relaxed in PBEsol+U, with a U of 3.5 eV on Fe, so the longitudinal modes and the highest frequency are less sure than the rest.", "The optical frequencies at Γ are without the shift of the longitudinal modes.", "The sums over the modes are given whether or not the crystal survives to each temperature, and leave out anharmonicity, thermal expansion and the spins' part.", "An instability between the calculated wavevectors could be missed, as could a weak one to a uniform strain.", "The Debye temperature is that of a Debye spectrum with the same mean frequency, and can lie far from the usual one, which rests on the sound waves.", "The dispersion's lines are in the reciprocal axes of the conventional cell, and run from Γ up to the wave that doubles the primitive cell. A point with * is interpolated, which is least sure for the lowest branches, and can make a real mode imaginary. At ζ = 0 the longitudinal modes have their shift for that direction.", "Wavevectors q are in the reciprocal axes of the conventional cell.", "The remaining notes are on the crystal's structure and ground state.", "In our tests on five chlorides and bromides, the gap in r²SCAN with a U was up to 1.5 eV too narrow. We have tested no fluoride, whose gap may be several eV too narrow.", "r²SCAN+U can choose the wrong magnetic order, or give one to a crystal that really has none."], "structure": {"cell": {"a": 5.494, "b": 10.118, "c": 7.601, "beta": 109.79}, "sites": [["Ca", "4e", 0.0308, 0.02, 0.2549], ["Fe", "4e", 0.3934, 0.2457, 0.6], ["F", "4e", 0.104, 0.1196, 0.5551], ["F", "4e", 0.1434, 0.1117, 0.0037], ["F", "4e", 0.3254, 0.64, 0.3615], ["F", "4e", 0.3467, 0.2023, 0.3371], ["F", "4e", 0.3867, 0.6004, 0.8089]], "relaxed_in": "r²SCAN+U (U = 2.5 eV on Fe)", "starting_structure": "a measured one from the Crystallography Open Database"}, "values": {"has_imaginary_modes": false, "highest_frequency_cm-1": 656, "optical_frequencies_at_gamma_cm-1": [54, 61, 66, 78, 87, 87, 94, 96, 105, 105, 111, 112, 120, 120, 136, 138, 145, 151, 152, 158, 158, 163, 163, 173, 176, 177, 188, 188, 189, 193, 201, 210, 217, 219, 222, 225, 229, 239, 240, 243, 248, 249, 253, 258, 265, 267, 272, 281, 284, 288, 290, 292, 299, 306, 315, 320, 322, 324, 340, 366, 372, 382, 385, 403, 413, 413, 420, 460, 479, 488, 489, 514, 520, 524, 529, 543, 577, 591, 597, 599, 620], "highest_longitudinal_frequency_at_gamma_cm-1": 656, "frequencies_at_zone_boundary_cm-1": {"q = (1/2, 0, 0)": [50, 61, 65, 69, 72, 74, 86, 87, 87, 96, 96, 100, 102, 109, 111, 112, 125, 127, 138, 148, 150, 151, 156, 158, 159, 166, 169, 181, 183, 187, 188, 190, 191, 196, 210, 211, 211, 223, 223, 230, 231, 236, 242, 245, 246, 248, 256, 262, 270, 272, 280, 282, 286, 287, 290, 306, 313, 318, 324, 327, 340, 367, 372, 374, 380, 389, 412, 414, 416, 460, 488, 488, 488, 514, 516, 523, 525, 531, 536, 541, 588, 599, 599, 639], "q = (0, 1/2, 0)": [51, 51, 52, 52, 70, 70, 77, 77, 94, 94, 99, 99, 108, 108, 114, 114, 123, 123, 136, 136, 144, 144, 157, 157, 165, 165, 169, 169, 188, 188, 197, 197, 203, 203, 210, 210, 219, 219, 229, 229, 242, 242, 247, 247, 251, 251, 268, 268, 277, 277, 287, 287, 292, 292, 302, 302, 309, 309, 319, 319, 333, 333, 377, 377, 385, 385, 409, 409, 416, 416, 471, 471, 489, 489, 512, 512, 542, 542, 583, 583, 598, 598, 627, 627], "q = (0, 1/2, 1/2)": [56, 56, 68, 68, 72, 72, 78, 78, 93, 93, 97, 97, 105, 105, 117, 117, 131, 131, 140, 140, 154, 154, 158, 158, 173, 173, 174, 174, 186, 186, 193, 193, 211, 211, 220, 220, 226, 226, 227, 227, 245, 245, 245, 245, 253, 253, 258, 258, 268, 268, 273, 273, 295, 295, 301, 301, 316, 316, 316, 316, 346, 346, 349, 349, 383, 383, 412, 412, 430, 430, 440, 440, 510, 510, 511, 511, 567, 567, 570, 570, 604, 604, 605, 605], "q = (0, 0, 1/2)": [59, 59, 62, 62, 64, 64, 83, 83, 89, 89, 100, 100, 117, 117, 120, 120, 124, 124, 140, 140, 145, 145, 156, 156, 174, 174, 184, 184, 186, 186, 192, 192, 203, 203, 219, 219, 224, 224, 230, 230, 238, 238, 248, 248, 254, 254, 263, 263, 268, 268, 280, 280, 291, 291, 305, 305, 311, 311, 320, 320, 340, 340, 348, 348, 391, 391, 414, 414, 418, 418, 453, 453, 511, 511, 519, 519, 542, 542, 579, 579, 600, 600, 608, 608], "q = (1/2, 1/2, 1/2)": [60, 60, 76, 76, 77, 77, 86, 86, 90, 90, 104, 104, 120, 120, 124, 124, 128, 128, 136, 136, 154, 154, 159, 159, 166, 166, 174, 174, 185, 185, 191, 191, 209, 209, 211, 211, 222, 222, 223, 223, 230, 230, 238, 238, 247, 247, 260, 260, 265, 265, 281, 281, 296, 296, 298, 298, 320, 320, 333, 333, 339, 339, 356, 356, 397, 397, 405, 405, 438, 438, 441, 441, 517, 517, 522, 522, 543, 543, 548, 548, 609, 609, 610, 610], "q = (1/2, 1/2, 0)": [60, 60, 63, 63, 79, 79, 89, 89, 94, 94, 105, 105, 114, 114, 119, 119, 123, 123, 126, 126, 144, 144, 154, 154, 173, 173, 177, 177, 182, 182, 186, 186, 200, 200, 208, 208, 209, 209, 218, 218, 236, 236, 241, 241, 249, 249, 253, 253, 269, 269, 285, 285, 299, 299, 302, 302, 313, 313, 322, 322, 360, 360, 373, 373, 387, 387, 411, 411, 421, 421, 488, 488, 508, 508, 520, 520, 527, 527, 542, 542, 599, 599, 613, 613], "q = (1/2, 0, 1/2)": [68, 68, 72, 72, 77, 77, 83, 83, 90, 90, 108, 108, 118, 118, 125, 125, 130, 130, 141, 141, 150, 150, 156, 156, 171, 171, 176, 176, 184, 184, 188, 188, 201, 201, 212, 212, 220, 220, 227, 227, 230, 230, 239, 239, 253, 253, 254, 254, 265, 265, 280, 280, 295, 295, 302, 302, 320, 320, 332, 332, 343, 343, 353, 353, 389, 389, 418, 418, 435, 435, 440, 440, 516, 516, 524, 524, 541, 541, 547, 547, 600, 600, 620, 620]}, "dispersion_cm-1": {"(ζ, 0, 0)": {"ζ = 0": [0, 0, 0, 54, 61, 66, 78, 87, 87, 94, 97, 105, 105, 111, 112, 120, 120, 136, 138, 145, 151, 152, 158, 162, 163, 163, 173, 176, 177, 187, 188, 193, 196, 201, 211, 217, 219, 222, 229, 239, 240, 241, 243, 248, 249, 253, 258, 267, 272, 272, 281, 284, 288, 292, 299, 306, 315, 319, 320, 322, 324, 341, 366, 376, 382, 385, 403, 413, 413, 420, 479, 488, 489, 514, 515, 520, 524, 529, 549, 577, 597, 599, 620, 657], "ζ = 1/4*": [32, 53, 60, 71, 75, 79, 86, 87, 89, 92, 98, 101, 106, 108, 115, 125, 127, 128, 132, 136, 140, 146, 153, 158, 162, 163, 173, 176, 180, 186, 190, 193, 197, 208, 209, 209, 212, 214, 223, 236, 238, 241, 241, 244, 245, 252, 254, 264, 266, 268, 281, 287, 293, 294, 304, 307, 307, 311, 314, 335, 340, 356, 361, 376, 380, 391, 404, 415, 423, 434, 481, 487, 489, 510, 517, 519, 521, 530, 547, 584, 585, 596, 602, 648], "ζ = 1/2": [50, 61, 65, 69, 72, 74, 86, 87, 87, 96, 96, 100, 102, 109, 111, 112, 125, 127, 138, 148, 150, 151, 156, 158, 159, 166, 169, 181, 183, 187, 188, 190, 191, 196, 210, 211, 211, 223, 223, 230, 231, 236, 242, 245, 246, 248, 256, 262, 270, 272, 280, 282, 286, 287, 290, 306, 313, 318, 324, 327, 340, 367, 372, 374, 380, 389, 412, 414, 416, 460, 488, 488, 488, 514, 516, 523, 525, 531, 536, 541, 588, 599, 599, 639]}, "(0, ζ, 0)": {"ζ = 0": [0, 0, 0, 54, 66, 67, 78, 87, 87, 95, 97, 105, 105, 111, 112, 120, 120, 136, 138, 145, 152, 152, 158, 158, 163, 163, 173, 176, 177, 187, 189, 193, 201, 203, 211, 217, 219, 225, 227, 234, 239, 243, 243, 248, 253, 258, 265, 267, 272, 278, 281, 287, 290, 292, 293, 299, 306, 315, 322, 324, 327, 341, 372, 377, 382, 388, 405, 413, 413, 420, 459, 479, 488, 489, 514, 524, 529, 543, 577, 591, 597, 599, 620, 629], "ζ = 1/4*": [26, 36, 44, 57, 61, 71, 76, 77, 91, 93, 97, 104, 106, 111, 114, 119, 125, 130, 136, 141, 146, 149, 156, 157, 162, 164, 170, 174, 182, 188, 193, 193, 201, 207, 207, 216, 222, 223, 225, 230, 238, 243, 248, 248, 252, 253, 262, 268, 275, 281, 285, 286, 288, 293, 295, 303, 305, 314, 319, 322, 328, 338, 374, 378, 383, 387, 405, 412, 414, 418, 463, 477, 488, 489, 512, 517, 536, 544, 578, 588, 597, 599, 623, 629], "ζ = 1/2": [51, 51, 52, 52, 70, 70, 77, 77, 94, 94, 99, 99, 108, 108, 114, 114, 123, 123, 136, 136, 144, 144, 157, 157, 165, 165, 169, 169, 188, 188, 197, 197, 203, 203, 210, 210, 219, 219, 229, 229, 242, 242, 247, 247, 251, 251, 268, 268, 277, 277, 287, 287, 292, 292, 302, 302, 309, 309, 319, 319, 333, 333, 377, 377, 385, 385, 409, 409, 416, 416, 471, 471, 489, 489, 512, 512, 542, 542, 583, 583, 598, 598, 627, 627]}, "(0, 0, ζ)": {"ζ = 0": [0, 0, 0, 54, 61, 66, 78, 87, 87, 94, 97, 105, 105, 111, 112, 120, 120, 136, 144, 145, 151, 156, 158, 158, 163, 163, 173, 177, 183, 187, 188, 191, 193, 201, 211, 217, 219, 222, 226, 229, 239, 240, 243, 248, 249, 253, 258, 265, 272, 281, 284, 288, 289, 292, 299, 305, 315, 320, 322, 324, 333, 341, 366, 382, 385, 393, 403, 413, 413, 420, 470, 479, 488, 514, 520, 524, 529, 543, 559, 577, 597, 599, 606, 620], "ζ = 1/4*": [31, 38, 56, 60, 66, 73, 75, 81, 94, 94, 98, 99, 103, 109, 115, 121, 125, 131, 139, 144, 148, 150, 157, 166, 167, 170, 172, 180, 183, 189, 191, 197, 197, 205, 209, 213, 222, 223, 226, 233, 236, 238, 243, 249, 252, 259, 264, 264, 268, 276, 276, 282, 291, 294, 301, 305, 310, 314, 320, 327, 334, 344, 356, 366, 388, 392, 403, 413, 414, 432, 445, 474, 501, 514, 520, 521, 534, 551, 556, 588, 595, 604, 608, 611], "ζ = 1/2": [59, 59, 62, 62, 64, 64, 83, 83, 89, 89, 100, 100, 117, 117, 120, 120, 124, 124, 140, 140, 145, 145, 156, 156, 174, 174, 184, 184, 186, 186, 192, 192, 203, 203, 219, 219, 224, 224, 230, 230, 238, 238, 248, 248, 254, 254, 263, 263, 268, 268, 280, 280, 291, 291, 305, 305, 311, 311, 320, 320, 340, 340, 348, 348, 391, 391, 414, 414, 418, 418, 453, 453, 511, 511, 519, 519, 542, 542, 579, 579, 600, 600, 608, 608]}}, "density_of_states": {"bin_width_cm-1": 40, "percent_of_modes": [0, 7, 11, 10, 11, 11, 10, 8, 6, 4, 5, 2, 4, 5, 3, 3, 0]}, "mean_frequency_cm-1": 270, "mean_frequency_by_element_cm-1": {"Ca": 224, "Fe": 287, "F": 276}, "debye_temperature_of_the_mean_frequency_K": 519, "widest_gap_cm-1": 0, "zero_point_energy_meV_per_atom": 50.3, "vibrational_free_energy_meV_per_atom": {"50 K": 50, "100 K": 48, "200 K": 35, "298 K": 13, "600 K": -92, "1000 K": -289}, "vibrational_entropy_J_per_K_mol_atoms": {"50 K": 2.0, "100 K": 7.0, "200 K": 17.1, "298 K": 25.0, "600 K": 40.8, "1000 K": 53.2}, "isochoric_heat_capacity_J_per_K_mol_atoms": {"50 K": 4.3, "100 K": 10.7, "200 K": 18.1, "298 K": 21.1, "600 K": 23.8, "1000 K": 24.5}, "isochoric_specific_heat_at_298_K_J_per_g_K": 0.775, "mean_on_site_force_constant_N_per_m": {"Ca": 138, "Fe": 354, "F": 115}, "rms_displacement_along_one_axis_at_298_K_Å": {"Ca": 0.091, "Fe": 0.082, "F": 0.135}, "rms_displacement_along_one_axis_at_0_K_Å": {"Ca": 0.048, "Fe": 0.04, "F": 0.07}, "rms_displacement_by_axis_at_298_K_Å": {"Ca": {"a": 0.092, "b": 0.089, "c": 0.093}, "Fe": {"a": 0.083, "b": 0.085, "c": 0.079}, "F": {"a": 0.135, "b": 0.136, "c": 0.133}}}, "ground_state": {"method": "r²SCAN+U", "program": "dft", "energy_above_hull_meV_per_atom": 15, "magnetic_order": "antiferromagnetic"}, "notes_on_the_results": {"notes": ["The zone's boundary is listed only where a wave doubles the cell. The softest mode there has 40% of its kinetic energy on F, 33% on Fe and 27% on Ca, and moves the atoms mostly along c.", "The spectrum has no gap wider than 6 cm⁻¹.", "The forces are those of its calculated antiferromagnetic order at 0 K."]}, "run_times": {"this_property": ["r²SCAN+U single point, 190 runs (spin-polarised): from 17 s (28 atoms, 32 k-points) to 76 s (56 atoms, 16 k-points) on 16 vCPUs (AMD EPYC), summing to 2.2 h.", "PBEsol+U single point (28 atoms, 24 k-points, spin-polarised): 38 s on 4 vCPUs (AMD EPYC).", "PBEsol+U single point (28 atoms, 108 k-points, spin-polarised): 39 s on 16 vCPUs (AMD EPYC).", "PBEsol+U relaxation (28 atoms, 24 k-points, spin-polarised, 5 steps): 19 s on 16 vCPUs (AMD EPYC).", "PBEsol+U single point with band energies, 2 runs (28 atoms, 108 k-points, spin-polarised): 58 s (bands at 30 k-points) and 79 s (bands at 77 k-points) on 16 vCPUs (AMD EPYC).", "PBEsol+U DFPT permittivity and Born charges with their ground state (28 atoms, 40 k-points, 48-point k-mesh for the field's response in a reduced basis, spin-polarised): 9.0 min on 16 vCPUs (Intel Xeon).", "phonopy, phonon spectrum and thermal properties from given force constants (28 atoms): 23 s on 4 vCPUs (Intel Xeon).", "phonopy, phonon density of states from given force constants (28 atoms): 7 s on 4 vCPUs (Intel Xeon).", "phonopy, phonon dispersion from given force constants (28 atoms): 2 s on 4 vCPUs (Intel Xeon).", "Together these used 39 vCPU-hours."]}}